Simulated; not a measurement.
{"formula": "HgGaSeCl", "space_group": "P3m1", "property": "Bader charges", "method": {"name": "r²SCAN+rVV10, with Bader's analysis of the density", "program": "our DFT code", "known_error": "In our tests on over 100 crystals, our DFT code's and VASP's mean charges of an element differed by 0.01 e in the median, and by about 0.3 e at most, in perchlorates, where our DFT code's match a calculation with all the electrons."}, "notes": ["A Bader charge is not an oxidation state: in a salt it's usually smaller, and in an alloy it also counts how the atoms share the space.", "Our own script averages the atoms' charges, and gives any maximum of the density on a bond between two like atoms of a non-metal or metalloid to those atoms.", "The values leave out spin–orbit coupling.", "The remaining notes are on the crystal's structure and ground state.", "The gap in r²SCAN+rVV10 is typically 20 to 30% too narrow, by our tests."], "caution": "The crystal's structure or ground state is in some doubt; see the notes after the results.", "structure": {"cell": {"a": 3.746, "c": 9.124}, "sites": [["Hg", "1a", 0, 0, 0], ["Ga", "1b", "1/3", "2/3", 0.4563], ["Se", "1c", "2/3", "1/3", 0.3344], ["Cl", "1b", "1/3", "2/3", 0.6898]], "relaxed_in": "r²SCAN+rVV10", "starting_structure": "a calculated one from the Alexandria database"}, "values": {"mean_charges_e": {"Hg": 0.03, "Ga": 1.23, "Se": -0.7, "Cl": -0.56}, "mean_basin_volumes_Å3": {"Hg": 37.2, "Ga": 13.2, "Se": 29.9, "Cl": 30.5}}, "ground_state": {"method": "r²SCAN+rVV10", "program": "our DFT code", "energy_above_hull_meV_per_atom": 71, "magnetic_order": "none"}, "notes_on_the_results": {"notes": ["The remaining notes are on the crystal's structure and ground state.", "The crystal's relaxation moved far from the starting structure.", "The crystal's relaxation began in space group Cm with 4 atoms in the primitive cell, and ended within 0.03 Å of the higher symmetry of space group P3m1."]}, "run_times": {"this_property": ["Our DFT code, r²SCAN+rVV10 single point with Bader charges (4 atoms, 336 k-points): 46 s on 4 vCPUs (Intel Xeon)."]}}